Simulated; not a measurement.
{"formula": "LaMg7Ag5", "space_group": "Imm2", "property": "Bader charges", "method": {"name": "r²SCAN, with Bader's analysis of the density", "program": "our DFT code", "known_error": "In our tests on over 100 crystals, our DFT code's and VASP's mean charges of an element differed by 0.01 e in the median, and by about 0.3 e at most, in perchlorates, where our DFT code's match a calculation with all the electrons."}, "notes": ["Sites are numbered by element in the order of the structure's list, and are given only where an element's atoms differ by 0.05 e or more.", "A Bader charge is not an oxidation state: in a salt it's usually smaller, and in an alloy it also counts how the atoms share the space.", "Our own script averages the atoms' charges, and gives any maximum of the density on a bond between two like atoms of a non-metal or metalloid to those atoms.", "Electrons between the atoms, as in an electride, count as an atom's unless the density has a maximum there."], "values": {"mean_charges_e": {"La": 1.19, "Mg": 1.19, "Ag": -1.87}, "charges_of_unlike_sites_e": {"Mg1": 1.0, "Mg2": 1.1, "Mg3": 1.24, "Mg4": 1.3, "Mg5": 1.18, "Ag1": -1.31, "Ag2": -2.01}, "mean_basin_volumes_Å3": {"La": 26.9, "Mg": 10.3, "Ag": 33.9}, "electrons_outside_the_atoms_per_formula_unit": 0.13}, "structure": {"cell": {"a": 5.593, "b": 9.911, "c": 9.746}, "sites": [["La", "2a", 0, 0, 0], ["Mg", "2a", 0, 0, 0.3391], ["Mg", "2a", 0, 0, 0.6473], ["Mg", "2b", 0, 0.5, 0.2706], ["Mg", "4d", 0, 0.2908, 0.4974], ["Mg", "4d", 0, 0.3478, 0.982], ["Ag", "2b", 0, 0.5, 0.7101], ["Ag", "8e", 0.2486, 0.2542, 0.2425]], "relaxed_in": "r²SCAN", "starting_structure": "a calculated one from the Alexandria database"}, "ground_state": {"method": "r²SCAN", "program": "our DFT code", "energy_above_hull_meV_per_atom": 28, "magnetic_order": "none"}, "notes_on_the_results": {"notes": ["The density has maxima away from the nuclei, whose 0.13 electrons per formula unit belong to no atom."]}, "run_times": {"this_property": ["Our DFT code, r²SCAN single point with Bader charges (13 atoms, 320 k-points): 20 s on 16 vCPUs (AMD EPYC)."]}}